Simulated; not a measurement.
{"formula": "MgCd2ZnO4", "space_group": "Imma", "property": "point defect", "of": {"defect": "N on O's site", "site": ["O", "8i", 0.2314, 0.25, 0.4894]}, "method": {"name": "r²SCAN supercell at one k-point, searched from several starting structures in PBEsol, corrected for its size, and set against HSE06's band edges", "program": "VASP 6.6.1, with our DFT code for the band edges and the permittivity, and pydefect 0.10.1 for the correction", "known_error": "Twenty-four acceptors' levels were 0.26 eV from measured ones on average, and mostly too deep; formation energies were 0.5 eV off for Schottky and Frenkel pairs, nearly all in halides, and a like calculation of neutral oxygen vacancies was 0.8 eV off."}, "notes": ["Charges from +1 to −1 were calculated, in a supercell of 96 atoms whose images lie 11.0 Å apart. There, at one mean-value k-point, away from Γ, VASP relaxed eleven defect structures with PBEsol, and then, with r²SCAN, the best at each charge that the defect held. A relaxation stops, often at its first step in the second functional, once it is predicted to gain under 4 meV more in the first or 8 meV in the second, and that gain is counted. One that runs out of steps may have up to 50 meV left. The size correction (after Kumagai and Oba) uses a static permittivity of 17.7 to 18.5 by axis. Of two sites it is on the one that is lowest at a charge of −1, by 0.18 eV in PBEsol. Its other charges were started only there, and on another site its levels may differ.", "Each charge's spin was chosen at a k-point that splits degenerate levels, and in PBEsol unless another came close there, so a higher one may be the true one. Only the nearest neighbours are listed, so longer bonds may be left out.", "The remaining notes are on the crystal's structure and ground state.", "The gap of an oxide of Zn, Cd, In or tetravalent Sn in r²SCAN is often half the real one."], "caution": "Some of these results are doubtful; see the notes after them.", "structure": {"cell": {"a": 6.327, "b": 6.345, "c": 8.975}, "sites": [["Mg", "4c", 0.25, 0.25, 0.25], ["Cd", "4a", 0, 0, 0], ["Cd", "4d", 0.25, 0.25, 0.75], ["Zn", "4b", 0, 0, 0.5], ["O", "8h", 0, 0.0206, 0.2577], ["O", "8i", 0.2314, 0.25, 0.4894]], "relaxed_in": "r²SCAN", "starting_structure": "a calculated one from the Alexandria database"}, "values": {"host_band_gap_eV": 1.92, "stable_charges": null, "transition_levels": [{"charges": "+1/0", "above_valence_band_eV": null, "below_conduction_band_eV": null}, {"charges": "0/-1", "above_valence_band_eV": null, "below_conduction_band_eV": null}], "formation_energy_with_fermi_level_at_valence_band_top_eV": {"+1": null, "0": null, "-1": 4.63}, "formation_energy_with_fermi_level_in_mid_gap_eV": null, "growth_for_these_energies": {"favours_the_defect": "most", "chemical_potentials_from_elements_at_0_K_eV": {"N": -1.03, "O": -2.51}, "in_equilibrium_with": ["the phases into which the crystal would decompose, in its place", "elemental Cd", "N₂ gas at 1000 K and 1 bar", "solid CdO from the Materials Project"]}, "unpaired_electrons": {"+1": null, "0": 1, "-1": 0}}, "ground_state": {"method": "r²SCAN", "program": "our DFT code", "energy_above_hull_meV_per_atom": 77, "magnetic_order": "none"}, "notes_on_the_results": {"notes": ["Aligned by the mean electrostatic potential, HSE06's valence-band top lies 0.81 eV below r²SCAN's, and its conduction-band bottom 0.15 eV above r²SCAN's, whose gap is 0.96 eV with the supercell's settings. Unless it is said below, a deep level stays put while those edges move, so its depth changes by that edge's shift.", "At a charge of −1, it has 2 Zn at 2.07 Å, 1 Mg at 2.19 Å and 3 Cd at 2.28 Å, where O had 1 Mg at 2.15 Å, 2 Zn at 2.16 Å and 3 Cd at 2.33 Å. At a charge of 0, with one unpaired electron and 47% of the atoms' spin on one N, it has 2 Zn at 2.15 Å, 1 Mg at 2.22 Å and 3 Cd at 2.33 Å, where O had 1 Mg at 2.15 Å, 2 Zn at 2.16 Å and 3 Cd at 2.33 Å. At a charge of +1, with two unpaired electrons and 44% of the atoms' spin on one N, it has 2 Zn at 2.17 Å, 1 Mg at 2.23 Å and 3 Cd at 2.38 Å, where O had 1 Mg at 2.15 Å, 2 Zn at 2.16 Å and 3 Cd at 2.33 Å.", "These energies put the crystal 77 meV per atom above its competing phases of other formulas, so it is taken as level with them, which narrows the chemical potentials' range or fixes them.", "The following capture's numbers are only for information, and aren't settled, since the energy of one of its two charges isn't. At a charge of −1 the defect can capture a hole from the valence-band top, which frees 1.28 eV. The energy that the atoms then give to phonons is uncertain, since before they move the captured carrier may lie partly in a band, so it isn't given, and nor is what follows from it. Any error in HSE06's gap passes into these energies.", "This method gives each carrier all of its band edge's move from r²SCAN to HSE06, or none of it, though a carrier may really take a part. Carriers that several atoms near the defect share are given none, which may leave the calculated state too low at a charge of +1 and 0. So the energy at a charge of +1 or 0 turns on that, and isn't settled. That leaves the list of stable charges, the formation energy in mid-gap and the levels (+1/0) and (0/−1) unsettled.", "N₂ and O₂ are taken as no richer than at 1000 K and 1 bar, and all else is at 0 K. No growth is in equilibrium with so unstable a crystal. Its own atoms' chemical potentials are on average 0.08 eV higher than those that are used, and one element's may be many times that, which would shift the formation energies, but not the levels.", "With two or more holes, this defect may have a lower structure than the search found, since the atoms around it can then bond or move in more ways than were tried. So the values that this is likeliest to change aren't given, and the others are for the structures that were found."]}, "run_times": {"this_property": ["Our DFT code, r²SCAN single point (16 atoms, 4×4×4 k-mesh): 14 s on 4 vCPUs (Intel Xeon Platinum 8488C).", "Our DFT code, HSE06 single point with band energies, 2 runs (16 atoms, 75 k-points): 45 s (bands at 3 k-points) and 59 s (bands at 1 k-point) on 16 vCPUs (AMD EPYC).", "Our DFT code, r²SCAN single point with band energies (16 atoms, 5×5×5 k-mesh, bands at 4 k-points): 6 s on 16 vCPUs (AMD EPYC).", "Our DFT code, r²SCAN DFPT Γ-point phonons, permittivity and Born charges with their ground state (16 atoms, 5×5×5 k-mesh, 7×7×7 k-mesh for the density and further k-points of its own for the field's response): 96 s on 16 vCPUs (AMD EPYC).", "pydefect, finite-size charge corrections, 19 runs: 1 to 4 s each on 4 vCPUs, summing to 46 s.", "Its runs, timed or not, include those on the perfect crystal, and any on an element, but not those behind its hull of competing phases."]}}